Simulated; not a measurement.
{"formula": "AcFe2RhO6(O2)", "space_group": "P2/m", "property": "relaxed structure and formation energy", "method": {"name": "r²SCAN+U (U = 2.5 eV on Fe)", "program": "dft", "known_error": "On oxides and halides with a U in our tests, it missed measured formation enthalpies by 0.03 eV per atom and volumes by 1% on average."}, "notes": ["A learned potential took the relaxation's first steps, and DFT finished it. No distortion of lower symmetry was looked for, except any that an order of spins or orbitals brings, so the crystal may be unstable against one.", "The values with spin–orbit coupling rest on a further run, with no atom moved and the spins started along c. All the others leave it out.", "The hull is built from a list of measured and predicted phases of these elements, in the same method. Most of those were relaxed by a learned potential and then loosely by DFT, which in a few left the potential's cell as it was.", "The energies of the metals with a U, and of O₂, F₂ and Cl₂, each have a shift that is fitted to measured formation enthalpies.", "A label such as O1 counts that element's sites, in the structure's order.", "The formation energy is relative to Fe's fitted energy, fcc Rh, fcc Ac and O₂'s fitted energy.", "Our list of phases has no other structure of this formula, so none was compared.", "Actinium has no stable isotope, so this crystal is radioactive.", "Its gap is called direct or indirect in the zone of the magnetic cell, which is twice as large as the crystal's primitive cell and folds its bands.", "The magnetic orders were compared without spin–orbit coupling, which is strong on Rh, and can change which is lowest.", "r²SCAN+U can choose the wrong magnetic order, or give one to a crystal that really has none."], "caution": "Some of these results are doubtful; see the notes after them.", "structure": {"cell": {"a": 4.553, "b": 7.01, "c": 5.168, "beta": 104.2}, "sites": [["Fe", "2i", 0, 0.2903, 0], ["Rh", "1g", 0.5, 0, 0.5], ["Ac", "1h", 0.5, 0.5, 0.5], ["O", "2m", 0.1166, 0, 0.6095], ["O", "2n", 0.108, 0.5, 0.7938], ["O", "4o", 0.3444, 0.1996, 0.237]], "relaxed_in": "r²SCAN+U (U = 2.5 eV on Fe)", "before_relaxation": {"source": "a calculated one from the Alexandria database", "space_group": "P-1", "cell": {"a": 4.587, "b": 5.216, "c": 7.074, "alpha": 87.05, "beta": 87.97, "gamma": 76.63}, "sites": [["Fe", "2i", 0.4926, 0.4914, 0.7089], ["Rh", "1a", 0, 0, 0], ["Ac", "1b", 0, 0, 0.5], ["O", "2i", 0.1525, 0.7381, 0.2082], ["O", "2i", 0.1628, 0.7389, 0.8037], ["O", "2i", 0.3816, 0.1084, 0.9944], ["O", "2i", 0.3933, 0.2892, 0.5038]]}}, "values": {"formation_energy_eV_per_atom": -1.621, "energy_above_hull_meV_per_atom": 185, "band_gap_eV": 0.09, "gap_is_direct": true, "least_direct_gap_eV": 0.09, "density_g_per_cm3": 5.92, "volume_Å3_per_atom": 13.32, "magnetic_order": "antiferromagnetic", "kind_of_order_is_decided_in_this_method": true, "net_moment_μB_per_formula_unit": 0.0, "formation_energy_with_spin_orbit_eV_per_atom": -1.621, "band_gap_with_spin_orbit_eV": 0.08, "dimensions_of_bonding": 3, "is_polar": false, "nearest_neighbours_Å": {"O–O": 1.35, "Fe–O": 1.85, "Rh–O": 1.96, "Ac–O": 2.51}, "neighbours": {"Fe": "4 O (2 at 1.85 and 2 at 1.95 Å) [FeO₄, with angles of 82, 101, 110 and 140°]", "Rh": "6 O at 1.96 Å [RhO₆ octahedron]", "Ac": "8 O (4 at 2.51, 2 at 2.61 and 2 at 2.81 Å) [distorted AcO₈ cube; 2 more O at 3.65 Å]", "O1": "1 O at 1.35 Å and 1 Rh at 1.96 Å (O–O–Rh 109°)", "O2": "2 Fe at 1.95 Å (98° apart) and 2 Ac at 2.61 and 2.81 Å", "O3": "1 Fe at 1.85 Å, 1 Rh at 1.96 Å (Fe–O–Rh 144°) and 1 Ac at 2.51 Å"}, "shortest_distances_of_other_pairs_Å": {"Fe–Fe": 2.94, "Fe–Ac": 3.34, "Rh–Ac": 3.5, "Fe–Rh": 3.62}, "lowest_mixture_of_other_formulas": [{"formula": "Ac4Rh6O19", "space_group": "I23", "share_of_atoms": 0.403, "formation_energy_eV_per_atom": -2.034, "structure_is_from": "Alexandria"}, {"formula": "Fe2O3", "space_group": "R-3c", "share_of_atoms": 0.347, "formation_energy_eV_per_atom": -1.703, "structure_is_from": "the Materials Project"}, {"formula": "AcFeO3", "space_group": "R-3c", "share_of_atoms": 0.139, "formation_energy_eV_per_atom": -2.849, "structure_is_by_analogy": true}, {"formula": "O2", "share_of_atoms": 0.111}], "energy_above_that_mixture_meV_per_atom": 185}, "notes_on_the_results": {"notes": ["The crystal's relaxation began in space group P-1 with 12 atoms in the primitive cell, and ended within 0.03 Å of the higher symmetry of space group P2/m.", "Through its 4 O, Fe shares edges with 1 Fe and 2 Ac, and corners with 2 Rh and 2 Ac. Through its 6 O, Rh shares edges with 2 Ac, and corners with 4 Fe. Through its 8 O, Ac shares edges with 4 Fe, 2 Rh and 2 Ac, and corners with 4 Fe.", "Occupations of the d shells' natural orbitals, out of 1 for each spin, with U = 2.5 eV on Fe: Fe, majority 1.00, 0.99 × 2, 0.98, 0.97 and minority 0.24, 0.22 × 2, 0.15, 0.08.", "The electrons with a U may settle in several states, and this is the lowest that a search found in this cell.", "Spin–orbit coupling changes the gap by at most a third, and on average narrows the direct gaps by under a third of the least one, so the bands are taken not to be inverted by it.", "The crystal has moments on Rh, which has no U, and in our tests on such compounds so narrow a gap in r²SCAN+U was typically a seventh of HSE06's."]}, "run_times": {"relaxation_and_ground_state": ["The learned potential PET-OMat, first guess at the structure, which DFT may not use (12 atoms): 9 s on 4 vCPUs (Intel Xeon).", "r²SCAN+U single point, 5 runs (spin-polarised): from 24 s (24 atoms, 16 k-points, light settings) to 4.8 min (12 atoms, 60 k-points) on 4 vCPUs (Intel Xeon), summing to 7.4 min.", "r²SCAN+U single point, 22 runs (light settings): from 21 s (12 atoms, 180 k-points) to 3.5 min (24 atoms, 96 k-points, spin-polarised) on 16 vCPUs (Intel Xeon), summing to 24 min.", "r²SCAN+U search for the lowest filling of the orbitals, 2 runs (spin-polarised, light settings): 17 s (24 atoms, 12 k-points) and 19 s (12 atoms, 18 k-points) on 4 vCPUs (Intel Xeon).", "r²SCAN+U relaxation, with its SCF unconverged, 3 runs (spin-polarised): from 2.8 min (24 atoms, 128 k-points) to 5.0 min (12 atoms, 240 k-points, 1 step) on 16 vCPUs (Intel Xeon), summing to 12 min.", "r²SCAN+U relaxation, 3 runs (spin-polarised): from 8.1 min to 17 min (both of those: 24 atoms, 128 k-points, 8 steps) on 32 vCPUs, summing to 41 min.", "r²SCAN+U relaxation, 12 runs (spin-polarised): from 3.1 min (12 atoms, 240 k-points, 8 steps) to 10 min (12 atoms, 240 k-points, 10 steps) on 16 vCPUs, summing to 78 min.", "r²SCAN+U single point with band energies, 3 runs (24 atoms, spin-polarised): from 2.8 min (288 k-points, bands at 36 k-points) to 4.8 min (288 k-points, bands at 395 k-points) on 16 vCPUs (Intel Xeon), summing to 12 min.", "r²SCAN+U+SOC single point with band energies, with its SCF unconverged, 4 runs (24 atoms, 112 k-points): from 57 min (with a search for the band edges over many further k-points) to 73 min (bands at 10 k-points) on 16 vCPUs, summing to 4.4 h.", "r²SCAN+U+SOC single point with band energies, 2 runs (24 atoms, 112 k-points): 37 min (bands at 10 k-points) and 58 min (with a search for the band edges over many further k-points) on 32 vCPUs (Intel Xeon).", "Together these used 176 vCPU-hours."]}}